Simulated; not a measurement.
{"formula": "La8IrGe2", "space_group": "C2/m", "property": "orbital make-up of the electronic states", "method": {"name": "r²SCAN, with Löwdin's projections of the states", "program": "our DFT code", "known_error": "In our tests on 61 crystals, our DFT code and VASP agreed within 0.05 eV on a centre and 1 point on a share nine times in ten, but another choice of orbitals often changes a share by 10 to 60% of itself, and typically moves a centre by 0.1 eV, or by 0.3 for an early metal's d and 0.7 for a metal's p."}, "notes": ["Our DFT code projects the states on free atoms' orbitals, made orthogonal by Löwdin's method, and our own script averages over energy, so counts and shares are approximate.", "A shell's centre is the mean energy of the middle 80% of its filled states, over all its element's atoms, and its marks are the means around their 10% and 90% points. Its count includes its share of the bonds, so a formally empty shell has one too.", "Energies are from the Fermi level, and states are counted down to −12 eV, or −17 for La 5d, Ge 4s and Ge 4p. A shell may have gaps between its marks, so its centre is a mean and needn't be a level. Weight in a distant band can pull a mark far out, and the centre too.", "Densities of states are of both spins, and are converged to about 5%, except beside narrow peaks and in dips. Those at the Fermi level are averaged over about 0.1 eV, so beside a steep edge they take in its tail.", "The rest of the states lies in shells that aren't named, such as most elements' outer s, or in no orbital, as between the atoms. Most metals' empty p shells aren't projected on, so their neighbours' counts and shares take in part of that weight.", "The d shell of La is wide enough to take in part of the neighbours' states, so its weight in the filled states and at the Fermi level can be too high.", "The f shell of La is empty in the free atom, so its count is mixed in from other states, and its weight in the filled states and at the Fermi level depends much on the projection.", "These states are calculated without spin–orbit coupling, which would split Ir 5d."], "caution": "The crystal's structure or ground state is in some doubt; see the notes after the results.", "values": {"filled_shells": {"La 5d": {"electrons_per_atom": 2.1, "centre_eV": -1.43, "lower_mark_eV": -3.9, "upper_mark_eV": -0.3}, "La 4f": {"electrons_per_atom": 0.1, "centre_eV": -1.31, "lower_mark_eV": -3.1, "upper_mark_eV": -0.2}, "Ir 5d": {"electrons_per_atom": 7.9, "centre_eV": -2.85, "lower_mark_eV": -3.3, "upper_mark_eV": -2.3}, "Ge 4s": {"electrons_per_atom": 1.4, "centre_eV": -7.91, "lower_mark_eV": -8.1, "upper_mark_eV": -7.5}, "Ge 4p": {"electrons_per_atom": 2.9, "centre_eV": -1.81, "lower_mark_eV": -2.5, "upper_mark_eV": -0.7}}, "states_at_the_fermi_level_per_eV_per_atom": 0.8, "mean_states_per_eV_per_atom_in_ranges_from_the_fermi_level": {"−1.5 to 0 eV": 0.83, "−0.3 to 0 eV": 0.89, "0 to 0.3 eV": 1.06, "0 to 1.5 eV": 1.37}, "shares_at_the_fermi_level_percent": {"La 5d": 72, "La 4f": 7, "Ge 4p": 5, "Ir 5d": 1, "the rest": 13}, "states_at_the_fermi_level_per_eV_per_atom_of_its_element": {"La 5d": 0.8, "La 4f": 0.078, "Ir 5d": 0.13, "Ge 4s": 0.019, "Ge 4p": 0.23}}, "structure": {"cell": {"a": 18.943, "b": 4.369, "c": 8.804, "beta": 96.18}, "sites": [["La", "4i", 0.0963, 0, 0.5334], ["La", "4i", 0.1578, 0, -0.0014], ["La", "4i", 0.2839, 0, 0.6463], ["La", "4i", 0.5026, 0, 0.208], ["Ir", "2a", 0, 0, 0], ["Ge", "4i", 0.3211, 0, 0.2581]], "relaxed_in": "r²SCAN", "starting_structure": "a calculated one from the Alexandria database"}, "ground_state": {"method": "r²SCAN", "program": "our DFT code", "energy_above_hull_meV_per_atom": 83, "magnetic_order": "antiferromagnetic", "kind_of_order_is_decided_in_this_method": false}, "notes_on_the_results": {"notes": ["Within 1.5 eV of the Fermi level the density of states, per eV and atom and averaged over about 0.1 eV, is highest (2.02) at the upper end of that range. Within 1.5 eV of the Fermi level it is lowest (0.37) at −1.35 eV.", "The remaining notes are on the crystal's structure and ground state.", "The magnetic order is undecided, since the lowest states are too close to rank with confidence. DFT often gives a metal weak moments that the real one lacks, so this one's may not be real."]}, "run_times": {"this_property": ["Our DFT code, r²SCAN single point with density of states, with its SCF unconverged (11 atoms, 256 k-points, 2,048-point k-mesh for the density of states, spin-polarised): 13 min on 16 vCPUs (Intel Xeon).", "Our DFT code, r²SCAN single point with density of states (11 atoms, 256 k-points, 2,048-point k-mesh for the density of states, spin-polarised): 15 min on 32 vCPUs (Intel Xeon).", "Together these used 11 vCPU-hours."]}}